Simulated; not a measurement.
{"formula": "TaNb5Sn2", "space_group": "P-4m2", "property": "Mössbauer parameters", "of": {"nucleus": "119Sn"}, "method": {"name": "r²SCAN", "program": "dft", "known_error": "In our tests its isomer shifts missed 27 measured ones by 0.12 mm/s on average, and its splittings were typically a quarter off, and too large for tin(II)."}, "notes": ["The parameters are for atoms at rest. Velocities are for the γ ray of 23.87 keV. The splitting has the sign of eQVzz, for the excited level's tabulated quadrupole moment Q of −132 mb (Stone, IAEA, INDC(NDS)-0833, 2021).", "The isomer shift is against CaSnO₃ or SnO₂, from the density at the nucleus by a straight line that is fitted to the measured shifts of 27 sites. How well it ranks similar crystals hasn't been tested.", "Spin–orbit coupling is left out, which can move the gradients at and beside Ta and Sn. In our tests it moved some heavy elements' by next to nothing, and Bi's in Bi₂Se₃ by over half."], "structure": {"cell": {"a": 5.267, "c": 5.373}, "sites": [["Ta", "1a", 0, 0, 0], ["Nb", "1d", 0, 0, 0.5], ["Nb", "4k", 0.2426, 0.5, 0.2484], ["Sn", "2g", 0, 0.5, 0.7487]], "relaxed_in": "r²SCAN", "starting_structure": "a calculated one from the Open Quantum Materials Database"}, "values": {"sites": {"Sn": {"isomer_shift_mm_per_s": 1.37, "quadrupole_splitting_mm_per_s": -0.15, "Vzz_1e21_V_per_m2": 1.77, "asymmetry": 0.02, "Vzz_axis": "along c"}}}, "ground_state": {"method": "r²SCAN", "program": "dft", "energy_above_hull_meV_per_atom": 0, "magnetic_order": "none"}, "notes_on_the_results": {"notes": ["By Löwdin's projections, Sn's valence shell holds 1.19 s and 3.03 p electrons, of which the p orbital along the axis of Vzz holds 0.99 electrons, and the two across it 1.02 each on average. These counts move charge from anions to cations, so they compare only between sites with like neighbours, and to about 0.03 electron. In our tests an imbalance of under 0.2 electron followed the gradient poorly. In a few test crystals an s electron was worth about +3.6 mm/s of shift, and a p electron −0.4."]}, "run_times": {"this_property": ["r²SCAN single point with electric field gradients (8 atoms, 2,560 k-points): 21 s on 16 vCPUs (AMD EPYC).", "r²SCAN single point with electric field gradients (8 atoms, 1,152 k-points): 35 s on 4 vCPUs (AMD EPYC).", "r²SCAN single point (8 atoms, 588 k-points): 28 s on 4 vCPUs (AMD EPYC).", "Together these used 9.8 vCPU-minutes."]}}